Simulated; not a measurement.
{"formula": "CdSeO4", "space_group": "Pmn2_1", "property": "band gap", "method": {"name": "HSE06, without phonons or spin–orbit coupling, but for the values that name the coupling", "program": "dft"}, "notes": ["Coordinates of k are in the reciprocal axes of the conventional cell."], "values": {"band_gap_eV": 4.22, "gap_type": "indirect", "valence_top_at": "zone-boundary point k = (0, 0.5, 0)", "conduction_bottom_at": "Γ", "least_direct_gap_eV": 4.35, "least_direct_gap_at": "Γ", "band_gap_with_spin_orbit_eV": 4.23}, "structure": {"cell": {"a": 6.602, "b": 4.948, "c": 4.968}, "sites": [["Cd", "2a", 0, 0.1024, 0], ["Se", "2a", 0, 0.653, 0.4604], ["O", "2a", 0, 0.3308, 0.3901], ["O", "2a", 0, 0.6895, 0.7883], ["O", "4b", 0.1958, 0.8082, 0.3179]], "relaxed_in": "r²SCAN", "starting_structure": "a calculated one from the Materials Cloud three-dimensional crystals database, as copied in the data set Massive Atomic Diversity"}, "ground_state": {"method": "r²SCAN", "program": "dft", "energy_above_hull_meV_per_atom": 8, "band_gap_eV": 2.96, "magnetic_order": "none"}, "notes_on_the_results": {"notes": ["The gap with spin–orbit coupling is HSE06's, plus the 0.01 eV that the coupling adds to the gap in r²SCAN on this structure.", "The remaining notes are on the crystal's structure and ground state.", "The crystal lies 8 meV per atom above another structure of this formula, one from the Materials Project in space group Cmcm."], "on_the_method": {"known_error": "In our tests on crystals other than halides to which it gave 4 to 6 eV, HSE06 missed 14 measured band gaps by 0.4 eV on average, nearly always too narrow, and 28 edges of absorption by as much, either way."}}, "run_times": {"this_property": ["HSE06 single point with band energies (12 atoms, 64 k-points, bands at 1 k-point): 42 s on 16 vCPUs (AMD EPYC).", "r²SCAN+SOC single point with band energies (12 atoms, 72 k-points, with a search for the band edges over many further k-points): 33 s on 16 vCPUs (AMD EPYC).", "Together these used 20 vCPU-minutes.", "Of these, the runs added for a study of the band edges with spin–orbit coupling (methods run: r²SCAN+SOC) used 8.8 vCPU-minutes.", "A calculation may also rest on runs that weren't added for it."]}}